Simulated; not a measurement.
{"formula": "YAuOS", "space_group": "P222_1", "property": "spontaneous polarisation and its reversal", "method": {"name": "the symmetry of the structure as r²SCAN relaxed it, within 0.03 Å", "program": "dft", "known_error": "A shallow polar well can be lost in this method, as that of SbSI, a real ferroelectric, was in our tests."}, "notes": ["The values leave out spin–orbit coupling.", "The remaining notes are on the crystal's structure and ground state.", "In our tests on compounds of Rh, Ir, Pd, Pt or Au with oxygen or a halogen, the gap in r²SCAN was typically 30 to 50% narrower than HSE06's, which may itself be too wide."], "values": {"spontaneous_polarisation_μC_per_cm2": 0}, "structure": {"cell": {"a": 5.63, "b": 10.704, "c": 5.626}, "sites": [["Y", "2c", 0, 0.401, 0.25], ["Y", "2d", 0.5, 0.599, 0.25], ["Au", "2a", 0.6845, 0, 0], ["Au", "2c", 0, 0.7796, 0.25], ["O", "2b", 0.2518, 0.5, 0], ["O", "2b", 0.7519, 0.5, 0], ["S", "4e", 0.2941, 0.2134, 0.4627]], "relaxed_in": "r²SCAN", "starting_structure": "a calculated one from the Open Quantum Materials Database"}, "ground_state": {"method": "r²SCAN", "program": "dft", "energy_above_hull_meV_per_atom": 84, "magnetic_order": "none"}, "notes_on_the_results": {"notes": ["The polar starting structure relaxes into one that isn't polar, and so has nothing to reverse.", "The remaining notes are on the crystal's structure and ground state.", "The crystal's relaxation began in space group P2_1 with 16 atoms in the primitive cell, and ended within 0.03 Å of the higher symmetry of space group P222_1."]}}